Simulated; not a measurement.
{"material": "CoAl(110) on NbC(110) (rock salt structure)", "family": "metal films on conducting carbides and nitrides", "design": {"metal": "CoAl(110)", "substrate": "NbC(110)"}, "interface": "CoAl(110) on NbC(110) (rock salt structure)", "metal_structure": "caesium chloride", "model": "A clean film on a clean face, at 0 K. It is strained to a common cell with at least six of its atoms to a layer, and never to a smaller one or a multiple of that, even where the two lattices match, so it usually meets the face at many different sites. The work of adhesion is the work to part them, or twice the metal's surface energy if that is less. The contact angle follows from it by the Young–Dupré equation.", "method": "r²SCAN+rVV10 with PAW at 450 eV, in the DFT code. The learned potential PET-MAD searched for the face's reconstruction and the film's placing, and DFT relaxed the lowest that it found, with the ceramic's lower half held and the film's outer layers rigid. There is no dipole correction. Each material's crystal and surface energy, and an insulator's band edges, were calculated once beforehand, and aren't among this design's timed runs.", "check_against_measurements": {"summary": "The work of adhesion was compared with published wetting, mostly read at second hand (Samsonov 1980, Xiao 1996, Nicholas 1998, Frage 2002, and others). Nearly all is of liquid drops, whose works were divided by 0.78, the median ratio of the liquids' measured tensions to the calculated surface energies. Only six pairs on these crystals were scored, too few for a verdict. Changes between Ag, Cu, Co and Ni on TiN were 0.89 J/m² off, against 1.68 for predicting none. The one change of substrate was 2.7 J/m² off, against a single doubtful angle for Co on ZrN, so the least change is supported only for a change of metal. On TiN and TiC, Ag, Cu, Co and Sn came out 0.5 to 1.2 J/m² too high. Pairs that reacted in the laboratory or were disputed were left out, though some are allowed here, such as Co on TiC. The angle was not scored, and the height is unchecked. Those six are all on the rock salt structure. Two that were found later, Cu on Mo₂C and Ag on Ti₂SnC, were missed by 0.1 and 0.2 J/m². The second was calculated to wet fully, so its value is just twice silver's surface energy. The other structures are unchecked, as are films of Sb, Bi and compounds.", "properties": {"work of adhesion": {"bar": "missed, with an error in a change of 1.30 J/m² where at most 0.45 was allowed, on 4 independent changes where 8 were needed", "least_change_taken_as_resolved": "1.5 J/m²"}}}, "known_limit": "The work to part is the strained film's, while the metal's surface energy is the unstrained one. The contact angle, the cap on the work of adhesion and any interface energy therefore mix the two, and may be biased where the strain changes the film's area by over 5%, as it does in this cell. The size of that bias wasn't calculated.", "warnings": ["The film is perfectly ordered, and none of its elements is let gather at a face. Its contact angle is only formal."], "work_of_adhesion_J_per_m2": 3.78, "work_to_part_J_per_m2": 3.78, "work_to_part_before_sides_relax_J_per_m2": 4.71, "work_to_part_by_PET_MAD_J_per_m2": 3.48, "given_back_as_sides_relax_J_per_m2": {"film": 0.76, "ceramic": 0.17}, "contact_angle_degrees": 66, "metal_surface_energy_J_per_m2": 2.67, "ceramic_surface_energy_mean_of_both_faces_J_per_m2": 3.48, "first_layer_above_highest_ceramic_atom_angstrom": 1.99, "first_layer_to_nearest_ceramic_atom": {"Al–Nb": {"least_angstrom": 2.57, "mean_angstrom": 2.85, "film_atoms": 4, "film_atoms_near_the_least": 2, "near_means_within_angstrom": 0.35}, "Al–C": {"least_angstrom": 2.05, "mean_angstrom": 2.75, "film_atoms": 4, "film_atoms_near_the_least": 2, "near_means_within_angstrom": 0.35}, "Co–Nb": {"least_angstrom": 2.48, "mean_angstrom": 2.78, "film_atoms": 4, "film_atoms_near_the_least": 2, "near_means_within_angstrom": 0.35}, "Co–C": {"least_angstrom": 1.95, "mean_angstrom": 2.6, "film_atoms": 4, "film_atoms_near_the_least": 2, "near_means_within_angstrom": 0.35}}, "in_the_top_angstrom_of_a_cell_of_the_bare_face": "1 C and 1 Nb", "area_angstrom2": 42.5, "film_principal_strains": [-0.0274, -0.0274], "angle_as_laid_between_film_shortest_in_plane_bond_and_face_shortest_repeat_degrees": 0.0, "k_mesh": [5, 3, 1], "crystals": ["CoAl is indexed in Pm-3m, with a = 2.818 Å, as DFT relaxed it. It started from the Materials Project's entry mp-284, which PET-MAD relaxed first."], "structure_relaxed_by_PET_MAD": {"cell_angstrom": [[3.165, 4.475, 0.0], [-6.329, 4.475, 0.0], [0.0, 0.0, 27.104]], "elements": ["Nb", "Nb", "Nb", "C", "C", "C", "Nb", "Nb", "Nb", "C", "C", "C", "Nb", "Nb", "Nb", "C", "C", "C", "Nb", "Nb", "Nb", "C", "C", "C", "Nb", "Nb", "Nb", "C", "C", "C", "Nb", "Nb", "Nb", "C", "C", "C", "Al", "Al", "Al", "Al", "Co", "Co", "Co", "Co", "Al", "Al", "Al", "Al", "Co", "Co", "Co", "Co", "Al", "Al", "Al", "Al", "Co", "Co", "Co", "Co", "Al", "Al", "Al", "Al", "Co", "Co", "Co", "Co"], "positions_angstrom": [[-1.582, 6.713, 5.678], [1.582, 2.238, 5.678], [-1.582, 2.238, 5.678], [-1.582, 4.476, 5.5], [-4.747, 4.476, 5.5], [1.582, 4.476, 5.5], [-3.165, 4.476, 6.98], [-0.0, 0.0, 6.98], [-0.0, 4.476, 6.98], [-3.164, 6.713, 7.043], [0.0, 2.238, 7.043], [-3.164, 2.238, 7.043], [-1.582, 6.713, 8.652], [1.582, 2.238, 8.652], [-1.582, 2.238, 8.652], [-1.582, 4.475, 8.652], [-4.747, 4.475, 8.652], [1.582, 4.475, 8.652], [-3.166, 4.478, 10.254], [0.005, 0.001, 10.228], [-0.005, 4.48, 10.227], [-3.145, 6.713, 10.236], [-0.001, 2.238, 10.223], [-3.185, 2.237, 10.236], [-1.587, 6.715, 11.909], [1.605, 2.247, 11.832], [-1.614, 2.232, 11.832], [-1.565, 4.47, 11.848], [-4.766, 4.48, 11.851], [1.58, 4.475, 11.848], [-3.165, 4.472, 13.284], [-0.003, 0.039, 13.312], [-0.003, 4.447, 13.314], [-3.188, 6.693, 13.495], [-0.0, 2.236, 13.282], [-3.141, 2.257, 13.502], [-3.186, 11.188, 15.341], [-6.346, 13.423, 15.852], [-4.762, 8.947, 15.643], [-7.922, 11.185, 14.888], [-5.656, 11.162, 15.368], [-2.342, 8.941, 15.649], [-4.02, 13.427, 15.651], [-0.705, 11.204, 15.343], [-4.77, 12.276, 17.592], [-1.595, 10.091, 17.592], [-6.346, 10.083, 17.557], [-3.183, 7.808, 17.554], [-3.963, 10.077, 17.58], [-7.163, 12.28, 17.667], [-2.401, 12.29, 17.58], [-5.53, 14.563, 17.669], [-3.182, 11.183, 19.611], [-6.346, 13.42, 19.611], [-4.764, 8.945, 19.611], [-7.929, 11.183, 19.611], [-5.555, 11.183, 19.611], [-2.391, 8.945, 19.611], [-3.973, 13.42, 19.611], [-0.808, 11.183, 19.611], [-4.764, 12.302, 21.604], [-1.6, 10.064, 21.604], [-6.346, 10.064, 21.604], [-3.182, 7.826, 21.604], [-3.973, 10.064, 21.604], [-7.138, 12.302, 21.604], [-2.391, 12.302, 21.604], [-5.555, 14.539, 21.604]]}, "structure_relaxed_by_DFT": {"cell_angstrom": [[3.165, 4.475, 0.0], [-6.329, 4.475, 0.0], [0.0, 0.0, 27.104]], "elements": ["Nb", "Nb", "Nb", "C", "C", "C", "Nb", "Nb", "Nb", "C", "C", "C", "Nb", "Nb", "Nb", "C", "C", "C", "Nb", "Nb", "Nb", "C", "C", "C", "Nb", "Nb", "Nb", "C", "C", "C", "Nb", "Nb", "Nb", "C", "C", "C", "Al", "Al", "Al", "Al", "Co", "Co", "Co", "Co", "Al", "Al", "Al", "Al", "Co", "Co", "Co", "Co", "Al", "Al", "Al", "Al", "Co", "Co", "Co", "Co", "Al", "Al", "Al", "Al", "Co", "Co", "Co", "Co"], "positions_angstrom": [[-1.582, 6.713, 5.678], [1.582, 2.238, 5.678], [-1.582, 2.238, 5.678], [-1.582, 4.476, 5.5], [-4.747, 4.476, 5.5], [1.582, 4.476, 5.5], [-3.165, 4.476, 6.98], [-0.0, 0.0, 6.98], [-0.0, 4.476, 6.98], [-3.164, 6.713, 7.043], [0.0, 2.238, 7.043], [-3.164, 2.238, 7.043], [-1.582, 6.713, 8.652], [1.582, 2.238, 8.652], [-1.582, 2.238, 8.652], [-1.582, 4.475, 8.652], [-4.747, 4.475, 8.652], [1.582, 4.475, 8.652], [-3.165, 4.478, 10.263], [0.003, 0.002, 10.24], [-0.003, 4.48, 10.24], [-3.155, 6.712, 10.224], [-0.0, 2.241, 10.22], [-3.175, 2.244, 10.224], [-1.584, 6.712, 11.904], [1.596, 2.249, 11.817], [-1.597, 2.228, 11.814], [-1.564, 4.48, 11.831], [-4.767, 4.471, 11.833], [1.581, 4.476, 11.826], [-3.164, 4.472, 13.276], [0.004, 0.046, 13.299], [-0.007, 4.433, 13.297], [-3.159, 6.7, 13.456], [-0.001, 2.238, 13.267], [-3.173, 2.251, 13.458], [-3.175, 11.186, 15.314], [-6.34, 13.424, 15.848], [-4.756, 8.948, 15.635], [-7.919, 11.185, 14.949], [-5.647, 11.184, 15.282], [-2.332, 8.951, 15.639], [-4.017, 13.419, 15.638], [-0.701, 11.186, 15.271], [-4.767, 12.281, 17.585], [-1.584, 10.09, 17.585], [-6.336, 10.086, 17.534], [-3.18, 7.809, 17.534], [-3.954, 10.079, 17.564], [-7.158, 12.278, 17.651], [-2.397, 12.291, 17.564], [-5.521, 14.568, 17.651], [-3.176, 11.185, 19.606], [-6.34, 13.423, 19.606], [-4.758, 8.948, 19.606], [-7.922, 11.185, 19.606], [-5.549, 11.185, 19.606], [-2.385, 8.948, 19.606], [-3.967, 13.423, 19.606], [-0.802, 11.185, 19.606], [-4.758, 12.304, 21.598], [-1.593, 10.066, 21.598], [-6.34, 10.066, 21.598], [-3.176, 7.829, 21.598], [-3.967, 10.066, 21.598], [-7.131, 12.304, 21.598], [-2.384, 12.304, 21.598], [-5.549, 14.542, 21.598]]}, "run_times": ["search of a film's placings with PET-MAD (68 atoms): 57 s on 16 vCPUs (AMD EPYC).", "r²SCAN+rVV10 relaxation of a slab, 5 runs (32 to 68 atoms): 59 to 196 s each on 16 vCPUs (AMD EPYC, Intel Xeon)."]}